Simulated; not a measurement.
{"step": "Al(CH3)F2* → AlF2* + CH3*", "face": "γ-TiAl(110)", "about": "Part of a network of reactions for the thermal atomic layer deposition of TiAl on itself. The slab was cut from the crystal at rev-vdW-DF2's lattice (a = 2.808, c = 4.064 Å), and is 8.4 Å thick, with its lowest 57% of atoms held and Al outermost. Its indices are those of the usual four-atom cell, whose a is √2 times that one. In rev-vdW-DF2 it had the lowest surface energy, by only 1 to 3%, of 8 endings of 5 low-index faces that aren't polar, each in its smallest cell, at chemical potentials midway between those of the film's equilibria with its two neighbouring solids. In rev-vdW-DF2's tests of this slab with Cl, CO and an adatom, a finer k-mesh than the energies' moved an energy of adsorption by up to 0.02 eV (1.3%), a wider cell (where the site was the same) by 0.02 eV (1.4%), and more held layers by 0.09 eV (6.0%), where the percentages are of those energies' mean size. The film is taken to be this form of the crystal, though it may grow in another, or be amorphous. The clean slab has no moment in rev-vdW-DF2, but r²SCAN+rVV10 has a magnetic state that is 5 meV an atom lower, which isn't used.", "method": "Plane-wave PAW DFT in our DFT code. rev-vdW-DF2 made the structures and vibrations, from starts that learned potentials proposed, and r²SCAN+rVV10, optB88-vdW and RPBE are single points on those structures. optB88-vdW is close kin to rev-vdW-DF2, so their agreement shows little, and RPBE has no dispersion, so it binds large fragments too weakly. A star marks what is adsorbed. Each fragment is alone in its cell on a clean face, where a film that grows is crowded and rough. Energies are electronic, with no zero-point energy unless they say so. The slab is Al48Ti36, with its lowest 48 atoms held, in a cell of 1.37 nm² by 25 Å, with a dipole correction. Its k-mesh is 2×2 shifted for structures and 3×3 for energies, which are extrapolated from a Gaussian smearing of 0.2 eV. Each energy had a search for lower electronic states. rev-vdW-DF2's also tested for a magnet, and the other methods have spin only where it found one. Wavenumbers are with the slab held still, so by the reduced mass the stretch of a bond to one of its atoms is too low, by up to about half where that atom is much the lighter. Reactants and products are each at their lowest found, and apart, from runs that aren't among those timed here. Free molecules and solids were relaxed in rev-vdW-DF2 too, in cells and meshes of their own, and each method has one cutoff for them and the slab. Atoms count as bonded within 1.22 times the sum of their covalent radii plus 0.1 Å, and hollows of different stacking aren't told apart.", "search": "The learned potential PET-MAD began 18 scans and 40 guesses with the bonds half made, and refined the lowest, which it also tried at 24 other places. Another learned potential climbed from 32 copies of the lowest tops. DFT tried 2 of the lowest paths, and a lower one may exist. Moves between sites and conformers are taken to be faster than the step. One calculator jumped between all these structures, which is the likely cause of any warning on its trajectory's energy.", "known_errors": ["Against 15 barriers of small molecules on Ru, Rh, Ir and NiAl, derived from measurements (three are those of functionals that match molecular beams, one of them RPBE), the mean absolute error was 0.41 eV (46% of the mean size) in rev-vdW-DF2, 0.50 (55%) in r²SCAN+rVV10, 0.35 (39%) in optB88-vdW and 0.16 (18%) in RPBE. On average rev-vdW-DF2 put the 7 from the gas 0.56 eV (77%) too low, the 5 splittings on the surface 0.29 eV (31%) too low and the 3 recombinations 0.28 eV (22%) too high. In rev-vdW-DF2, 29 differences between them of over 0.2 eV (0.87 on average) were 58% off, and 86% had the right sign. So rev-vdW-DF2 missed our pass mark (0.2 eV and 25%, with differences under 50% off and 85% right in sign). RPBE met it. Trends between faces are barely tested. No measured case had a halogen, a precursor or a large ligand, or was on Mo or a silicide.", "In all 26 whole reactions that were checked against tabulated enthalpies (of metal halides, carbonyls and RuO₄), all four methods put the way from the gaseous precursor to the film too far uphill, by a mean 1.6 to 1.9 eV a molecule (47% to 57% of the mean size). Their spread doesn't show this error, and how it's shared among the steps is unknown.", "A random 162 steps were searched again on PET-MAD alone, about three times as hard and from another seed. In rev-vdW-DF2 its top was over 0.1 eV lower (about 14% of a typical barrier) in 24, and that much higher in 11. Only 10 of the lower ones were converged saddles that lead to the products, and those were at most 0.5 eV lower.", "As a test of the program alone, VASP made r²SCAN+rVV10 single points on the same structures for 1099 steps of smaller fragments without spin. Its barriers differed from our DFT code's by a mean 0.004 eV (0.6% of their mean size), and by at most 0.03."], "outcome": "On the lowest proposed path DFT couldn't converge this step's saddle, so the barrier is only an estimate, which may be too high or too low. The top is no stationary point: DFT relaxed it with its reacting coordinates held where PET-MAD's path was highest, and with springs on any other bond within the adsorbate that was about to part. ", "reaction_energy_eV": {"rev-vdW-DF2": 0.6, "r²SCAN+rVV10": 0.69, "optB88-vdW": 0.6, "RPBE": 0.5, "range": "0.19 eV, 32% of their mean size (0.09 eV without RPBE)", "signs": "agree"}, "in_rev-vdW-DF2": {"apart": {"Al(CH3)F2*": "Al to 4 Al and 1 Ti; F to 1 Al (×2)", "AlF2*": "Al to 4 Al and 1 Ti; F to 1 Al", "CH3*": "C to 1 Al"}, "at_the_top": {"bonds_to_the_slab_Å": {"Al1–Ti(s)": [2.61], "Al1–Al(s)": [2.71, 2.81, 2.93, 3.05], "C2–Al(s)": [2.06], "F7–Al(s)": [1.9]}, "own_bonds_Å": {"C2–H3": 1.1, "C2–H4": 1.1, "C2–H5": 1.11, "Al1–F6": 1.68, "Al1–F7": 1.85}, "bader_charge_e": -1.47, "bader_charges_e": {"Al1": 1.1, "C2": -0.73, "H3": 0.02, "H4": 0.01, "H5": -0.03, "F6": -0.88, "F7": -0.97}, "work_function_eV": {"clean": 4.29, "with_it": 4.71}, "d_band_centre_of_the_bonded_atoms_when_clean_eV": 1.13, "largest_move_of_a_slab_atom_Å": 0.2, "wavenumbers_cm-1": "67i 64 93 99 111 115 163 196 219 330 411 474 507 631 774 1148 1376 1395 2879 2942 2995"}}, "notes": ["No barrier was sought between the gas and its adsorbed state."], "run_times": ["a search for a fragment's poses with the learned potential PET-MAD (91 atoms): 623 s on 16 vCPUs (AMD EPYC).", "a search for a step's saddles with the learned potential PET-MAD (91 atoms): 1,050 s on 16 vCPUs (Intel Xeon).", "rev-vdW-DF2 search for a saddle and its ends in our DFT code, with the learned potential PET-MAD choosing the steps, 2 runs (91 atoms): 440 to 6,551 s each on 16 vCPUs (AMD EPYC, Intel Xeon).", "rev-vdW-DF2 relaxation of a slab in our DFT code (84 atoms): 24 s on 16 vCPUs (AMD EPYC).", "rev-vdW-DF2 single point on a slab in our DFT code, with a search for lower electronic states, 3 runs (84 to 91 atoms): 22 to 271 s each on 16 vCPUs (AMD EPYC).", "r²SCAN+rVV10 single point on a slab in our DFT code, with a search for lower electronic states, 2 runs (84 to 91 atoms): 85 to 474 s each on 16 vCPUs (AMD EPYC, Intel Xeon).", "optB88-vdW single point on a slab in our DFT code, with a search for lower electronic states, 2 runs (84 to 91 atoms): 35 to 138 s each on 16 vCPUs (AMD EPYC, Intel Xeon).", "RPBE single point on a slab in our DFT code, with a search for lower electronic states, 2 runs (84 to 91 atoms): 26 to 42 s each on 16 vCPUs (AMD EPYC).", "searches for saddles and their ends with a learned potential, and not DFT (91 atoms): 45 s on one shared H100.", "rev-vdW-DF2 force constants of an adsorbate by finite differences in our DFT code, 2 runs (91 atoms): 295 to 566 s each on 16 vCPUs (Intel Xeon)."]}